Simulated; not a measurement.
{"formula": "Cu3Sb", "space_group": "Pmmn", "property": "band gap", "method": {"name": "HSE06, without phonons or spin–orbit coupling, but for the values that name the coupling", "program": "dft", "known_error": "In our tests HSE06 closed several narrow gaps, of up to 0.3 eV, and an optical one of 0.75 eV. A zero can also be false where the real crystal has a lower symmetry."}, "notes": ["The remaining notes are on the crystal's structure and ground state.", "A real form can lie above another if it is made at high pressure or temperature. DFT can also misrank two forms, as r²SCAN puts rutile above anatase, and hcp Co above bcc."], "caution": "The crystal's structure or ground state is in some doubt; see the notes after the results.", "structure": {"origin_choice": 2, "cell": {"a": 4.243, "b": 5.447, "c": 5.054}, "sites": [["Cu", "2a", 0.25, 0.25, 0.2171], ["Cu", "4e", 0.25, 0.504, 0.6452], ["Sb", "2b", 0.25, 0.75, 0.1594]], "relaxed_in": "r²SCAN", "starting_structure": "a calculated one from the Materials Project"}, "values": {"band_gap_eV": 0.0, "band_gap_with_spin_orbit_eV": 0.0}, "ground_state": {"method": "r²SCAN", "program": "dft", "energy_above_hull_meV_per_atom": 101, "band_gap_eV": 0.0, "band_gap_with_spin_orbit_eV": 0.0, "magnetic_order": "none"}, "notes_on_the_results": {"notes": ["When HSE06 is made self-consistent with spin–orbit coupling, there is still no gap.", "The remaining notes are on the crystal's structure and ground state.", "Another structure of this formula, one built by analogy with a form of Cu₃As, in space group I-43d, lies 11 meV per atom below the crystal."]}, "run_times": {"this_property": ["HSE06 single point with band energies (8 atoms, 128 k-points, bands at 9 k-points): 2.8 min on 16 vCPUs (Intel Xeon).", "r²SCAN+SOC single point with band energies (8 atoms, 240 k-points, with a search for the band edges over many further k-points): 22 s on 16 vCPUs (Intel Xeon).", "HSE06+SOC single point with band energies (8 atoms, 128 k-points, bands at 5 k-points): 6.6 min on 32 vCPUs (AMD EPYC).", "Together these used 4.4 vCPU-hours."]}}